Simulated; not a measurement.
{"formula": "Rh2PtBi4", "space_group": "Fdd2", "property": "plasma frequency and Fermi velocity", "method": {"name": "r²SCAN", "program": "The DFT code and BoltzTraP2 26.3.1", "known_error": "In our tests on 28 metals, its plasma frequencies missed the measured ones by 13% in the median and were mostly too high, most of all in the magnets Fe and FeSn, at 1.7 and 2.6 times the measured."}, "notes": ["BoltzTraP2 interpolated the bands from 779 irreducible k-points. The sums over the Fermi surface are at 300 K, without spin–orbit coupling. The plasma frequency is Drude's, unscreened. All electrons are taken to have one mean free path λ, which isn't calculated. Correlations that make electrons heavier are left out."], "structure": {"cell": {"a": 11.408, "b": 14.111, "c": 8.268}, "sites": [["Rh", "16b", -0.0011, 0.2453, 0], ["Pt", "8a", 0, 0, 0.7636], ["Bi", "16b", 0.1215, 0.4206, 0.9945], ["Bi", "16b", 0.1241, 0.1675, 0.2583]], "relaxed_in": "r²SCAN", "starting_structure": "a calculated one from the Alexandria database"}, "values": {"plasma_frequency_eV": 2.54, "rms_fermi_velocity_1e5_m_per_s": 2.9, "resistivity_times_mean_free_path_1e-16_ohm_m2": 25.5, "lowest_plasma_frequency_eV": 2.52, "highest_plasma_frequency_eV": 2.57, "resistivity_times_mean_free_path_along_best_axis_1e-16_ohm_m2": 24.7, "resistivity_times_mean_free_path_along_worst_axis_1e-16_ohm_m2": 26.3}, "ground_state": {"method": "r²SCAN", "program": "dft", "energy_above_hull_meV_per_atom": 46, "magnetic_order": "none"}, "notes_on_the_results": {"notes": ["The plasma frequency is 2.57 eV along b, 2.53 along c and 2.52 along a, with a root mean square of 2.54. On their own k-mesh, these sums have 0.69 states per eV and atom at the Fermi level.", "The resistivity times λ is 24.7 × 10⁻¹⁶ Ω m² along a, 25.4 along b and 26.3 along c, with a harmonic mean of 25.5."]}, "run_times": {"this_property": ["r²SCAN single point with band energies, 7 runs (14 atoms, 189 k-points): from 29 s (bands at 48 k-points) to 2.5 min (bands at 320 k-points) on 16 vCPUs, summing to 10 min.", "BoltzTraP2, band interpolation and Boltzmann transport, 4 runs (14 atoms, 8 bands): from 4 s (48 irreducible k-points) to 7 s (779 irreducible k-points) on 4 vCPUs (AMD EPYC), summing to 20 s.", "Together these used 2.8 vCPU-hours."]}}